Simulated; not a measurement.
{"fragment": "Zn(C2H5)2", "formula": "ZnC4H10", "covered_by": "Cl*, 6 in the cell, or 6.0 a nm²", "face": "Rh(111)", "about": "Part of a network of reactions for the thermal atomic layer deposition of Rh on itself. The slab was cut from the crystal at rev-vdW-DF2's lattice (a = 3.811 Å), and is 6.6 Å thick, with its lowest 50% of atoms held. In rev-vdW-DF2's tests of this slab with Cl, CO and an adatom, a finer k-mesh than the energies' moved an energy of adsorption by up to 0.01 eV (0.6%), a wider cell (where the site was the same) by 0.04 eV (2.1%), and more held layers by 0.06 eV (3.0%), where the percentages are of those energies' mean size. The clean slab has no moment in rev-vdW-DF2, but r²SCAN+rVV10 has a magnetic state that is 3 meV an atom lower, which isn't used.", "method": "Plane-wave PAW DFT in our DFT code. rev-vdW-DF2 made the structures and vibrations, from starts that learned potentials proposed, and r²SCAN+rVV10, optB88-vdW and RPBE are single points on those structures. optB88-vdW is close kin to rev-vdW-DF2, so their agreement shows little. RPBE has no dispersion, so it binds large fragments too weakly, to the slab and to each other. A star marks what is adsorbed. Energies are electronic, with no zero-point energy unless they say so. PET-MAD ran with D3 dispersion. The slab is Rh64, with its lowest 32 atoms held, in a cell of 1.01 nm² by 27.5 Å, with a dipole correction. Its k-mesh is 2×2 shifted for structures and 3×3 shifted for energies, which are extrapolated from a Gaussian smearing of 0.2 eV. Each energy had a search for lower electronic states. rev-vdW-DF2's also tested for a magnet, and the other methods have spin only where it found one. In a bond or a structure the slab's atoms are marked (s) and the layer's (l), and z is from the slab's highest atom under the layer alone. Atoms count as bonded within 1.22 times the sum of their covalent radii plus 0.1 Å, and hollows of different stacking aren't told apart. Wavenumbers are with the slab held still, so by the reduced mass the stretch of a bond to one of its atoms is too low, by up to about half where that atom is much the lighter. The layer is held still too, so the stretch of a heavy atom's bond to one of its light atoms can be several times too low. The layer's copies are spectators, and whatever the equation names is added to them. Every structure has that same count, which stay whole on the slab but are arranged anew, and its energy is taken against the layer alone, as its own search arranged it, which needn't be the lowest way. What is added can squeeze the spectators into the rest of a small cell, which can cost more than on a wide face at this coverage. Only a metal atom that is added, bare or in a complex, may bond to spectators, and not if one of its ligands is their like. Any other bond to one counts as another species, and so as another step. Whether such a layer would form, or last at a process's temperature, isn't tested here.", "the_layer_alone_in_rev-vdW-DF2": {"copies_by_their_bonds": {"Cl to 3 Rh": 4, "Cl to 2 Rh": 2}}, "known_errors": ["Against 9 binding energies of H, O and small molecules on Ru, Rh and Ir, derived from measurements, the mean absolute error was 0.33 eV (29% of the mean size) in rev-vdW-DF2, 0.49 (43%) in r²SCAN+rVV10, 0.33 (29%) in optB88-vdW and 0.29 (25%) in RPBE. In rev-vdW-DF2, all of them were too strong. RPBE's error is mostly that of NH₃ and two alkanes, which it binds too weakly or not at all. In rev-vdW-DF2, 7 differences between them of over 0.2 eV (0.61 on average) were 25% off, and 100% had the right sign. So rev-vdW-DF2 missed our pass mark (0.2 eV and 25%, with differences under 50% off and 85% right in sign). Trends between faces are barely tested. No measured case had a halogen, a precursor or a large ligand, or was on Mo or a compound.", "In all 26 whole reactions that were checked against tabulated enthalpies (of metal halides, carbonyls and RuO₄), all four methods put the way from the gaseous precursor to the film too far uphill, by a mean 1.6 to 1.9 eV a molecule (47% to 57% of the mean size). Their spread doesn't show this error, and how it's shared among the steps is unknown.", "That check is of clean faces. Among spectators only two values were checked, water's binding among O on Ru and CO's barrier to burning among O on Rh (with 0.44 of a layer, against the measured 0.5), and the mean absolute error was 0.18 eV (20% of the mean size) in rev-vdW-DF2, 0.33 (37%) in r²SCAN+rVV10, 0.18 (21%) in optB88-vdW and 0.27 (30%) in RPBE. These are too few for a pass.", "A lower arrangement may exist. A fragment that is no step's reactant has seldom had such a start.", "Of 161 random states and tops on covered faces, a search twice as long from another seed found one lower by over 0.1 eV for 29 (18%), by 1.12 eV at most, and only a higher one for 25. It found one for 1 of the 2 that had none.", "In 14 random cases with no spin in the narrower cells, VASP's r²SCAN+rVV10 gave the saddles' heights over their two ends within 0.008 eV of this program's on average (1.0% of their mean size), and 0.04 eV at worst."], "search": "The learned potential PET-MAD relaxed 56 starts, and then 32 changes to the lowest. The starts brought the free molecule down onto the layer or into a hole in it, or took its poses from the clean face, so a lower form may lie behind a barrier. Some were set aside, as it broke up (5 starts). Another learned potential relaxed the lowest again. DFT relaxed 6 of the proposed structures.", "reaction": "Zn(C2H5)2(g) → Zn(C2H5)2*", "its_energy_eV": {"covered": {"rev-vdW-DF2": -0.75, "r²SCAN+rVV10": -1.01, "optB88-vdW": -0.93, "RPBE": 0.5, "range": "1.51 eV, 189% of their mean size (0.26 eV without RPBE)", "signs": "differ, but only by RPBE's"}}, "in_rev-vdW-DF2": {"bonded": "no bond to the slab", "bonds_to_the_slab_Å": "none, and the nearest contact is 2.03 Å", "own_bonds_Å": {"Zn1–C2": 1.95, "C2–C5": 1.53, "Zn1–C9": 1.99, "C9–C12": 1.52}, "bader_charge_e": 0.19, "bader_charges_e": {"Zn1": 0.76, "C2": -0.27, "C5": 0.04, "C9": -0.3, "C12": 0.03}, "work_function_eV": {"the_layer_alone": 5.45, "with_it": 5.06}, "wavenumbers_cm-1": "29 49 57 68 81 85 107 123 177 198 227 245 277 457 540 614 724 814 881 914 935 991 1001 1023 1146 1167 1215 1346 1358 1362 1403 1423 1442 1443 1448 2593 2914 2925 2930 2949 2967 2972 2978 2997 2998", "to_the_nearest_spectators_Å": ["H14–Cl(l) 2.76", "Zn1–Cl(l) 2.91", "H11–Cl(l) 2.94"], "structure_Å": "Zn1 0.00 0.00 3.86; C2 -0.66 1.26 5.20; H3 0.20 1.52 5.84; H4 -1.35 0.69 5.85; C5 -1.34 2.51 4.64; H6 -2.20 2.26 4.01; H7 -0.65 3.10 4.03; H8 -1.70 3.17 5.45; C9 0.64 -1.53 2.76; H10 -0.14 -1.46 1.95; H11 1.64 -1.24 2.39; C12 0.63 -2.87 3.48; H13 -0.32 -3.04 4.01; H14 0.78 -3.72 2.81; H15 1.45 -2.90 4.23; Cl(l) 3.13 -4.79 1.82; Cl(l) 1.13 1.93 2.01; Cl(l) 4.54 -1.57 1.99"}, "notes": ["On the clean face it relaxed to Zn(C2H5)* + C2H5*."], "run_times": ["a search for a fragment's layers with the learned potential PET-MAD (80 atoms): 1,320 s on 16 vCPUs (AMD EPYC).", "anneals by molecular dynamics, and relaxations with a learned potential, and not DFT (70 atoms): 82 s on one shared H100.", "relaxations with a learned potential, and not DFT, 2 runs (70 to 85 atoms): 1 to 3 s each on one shared H100.", "rev-vdW-DF2 relaxation of a slab in our DFT code, 10 runs (70 to 85 atoms): 43 to 734 s each on 16 vCPUs (AMD EPYC, Intel Xeon).", "rev-vdW-DF2 single point on a slab in our DFT code, with a search for lower electronic states, 4 runs (70 to 85 atoms): 25 to 393 s each on 16 vCPUs (AMD EPYC).", "a search for a fragment's poses with the learned potential PET-MAD (79 atoms): 1,550 s on 16 vCPUs (AMD EPYC).", "a search for a fragment's poses among spectators with the learned potential PET-MAD (85 atoms): 716 s on 16 vCPUs (AMD EPYC).", "r²SCAN+rVV10 single point on a slab in our DFT code, with a search for lower electronic states, 2 runs (70 to 85 atoms): 246 to 275 s each on 16 vCPUs (AMD EPYC, Intel Xeon).", "optB88-vdW single point on a slab in our DFT code, with a search for lower electronic states, 2 runs (70 to 85 atoms): 36 to 136 s each on 16 vCPUs (AMD EPYC, Intel Xeon).", "RPBE single point on a slab in our DFT code, with a search for lower electronic states, 2 runs (70 to 85 atoms): 42 to 93 s each on 16 vCPUs (AMD EPYC, Intel Xeon).", "rev-vdW-DF2 force constants of an adsorbate by finite differences in our DFT code, 3 runs (85 atoms): 800 to 1,017 s each on 16 vCPUs (AMD EPYC, Intel Xeon)."]}